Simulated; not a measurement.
{"formula": "CsIn3F10", "space_group": "Pmma", "property": "Bader charges", "method": {"name": "r²SCAN, with Bader's analysis of the density", "program": "our DFT code", "known_error": "In our tests on over 100 crystals, our DFT code's and VASP's mean charges of an element differed by 0.01 e in the median, and by about 0.3 e at most, in perchlorates, where our DFT code's match a calculation with all the electrons."}, "notes": ["A Bader charge is not an oxidation state: in a salt it's usually smaller, and in an alloy it also counts how the atoms share the space.", "Our own script averages the atoms' charges, and gives any maximum of the density on a bond between two like atoms of a non-metal or metalloid to those atoms.", "The remaining notes are on the crystal's structure and ground state.", "The gap of a halide in r²SCAN is typically 25 to 35% too narrow, by our tests."], "values": {"mean_charges_e": {"Cs": 0.94, "In": 2.24, "F": -0.77}, "mean_basin_volumes_Å3": {"Cs": 33.6, "In": 10.8, "F": 14.8}}, "structure": {"cell": {"a": 8.142, "b": 7.778, "c": 6.822}, "sites": [["Cs", "2e", 0.25, 0, 0.0219], ["In", "2b", 0, 0.5, 0], ["In", "4h", 0, 0.2302, 0.5], ["F", "2d", 0, 0.5, 0.5], ["F", "2f", 0.25, 0.5, 0.075], ["F", "4i", 0.0286, 0, 0.6737], ["F", "4k", 0.25, 0.2207, 0.4334], ["F", "8l", 0.0445, 0.3023, 0.8032]], "relaxed_in": "r²SCAN", "starting_structure": "a calculated one from the Materials Cloud three-dimensional crystals database, as copied in the data set Massive Atomic Diversity"}, "ground_state": {"method": "r²SCAN", "program": "our DFT code", "energy_above_hull_meV_per_atom": 0, "magnetic_order": "none"}, "run_times": {"this_property": ["Our DFT code, r²SCAN single point with Bader charges (28 atoms, 96 k-points): 16 s on 16 vCPUs (AMD EPYC)."]}}